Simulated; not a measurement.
{"formula": "C5H5ClN2", "space_group": "P2_1/c", "property": "effective masses", "method": {"name": "r²SCAN+rVV10 without spin–orbit coupling or phonons, as the bare bands' conductivity masses, averaged over each edge's carriers at 300 K", "program": "The DFT code and BoltzTraP2 26.3.1"}, "notes": ["A carrier's mass is the harmonic mean over directions.", "The distance to the next band is the least at one k-point, among the states within 0.1 eV of the edge.", "Coordinates of k are in the reciprocal axes of the conventional cell.", "The remaining notes are on the crystal's structure and ground state.", "In a crystal of molecules, the gap in r²SCAN+rVV10 was typically 35 to 45% narrower than by G₀W₀ in our tests."], "caution": "The crystal's structure or ground state is in some doubt; see the notes after the results.", "values": {"electron_mass_mₑ": 7.6, "electron_masses_by_direction_mₑ": {"along c": 3.4, "along b": 16, "normal to the bc plane": 31}, "electron_density_of_states_mass_mₑ": 14, "effective_density_of_conduction_states_at_300_K_per_cm3": 1.3e+21, "conduction_bottom_at": "near k = (0.22, 0.22, −0.11)", "distance_to_the_next_conduction_band_eV": 0.0, "hole_mass_mₑ": 4.5, "hole_masses_by_direction_mₑ": {"at 3° from a": 1.8, "along b": 11, "at 3° from the normal to the ab plane": 49}, "hole_density_of_states_mass_mₑ": 6.9, "effective_density_of_valence_states_at_300_K_per_cm3": 4.6e+20, "valence_top_at": "Γ", "distance_to_the_next_valence_band_eV": 0.0}, "structure": {"cell": {"a": 6.52, "b": 7.435, "c": 11.988, "beta": 107.66}, "sites": [["C", "4e", 0.0185, 0.1279, 0.2549], ["C", "4e", 0.065, 0.6406, 0.366], ["C", "4e", 0.057, 0.2207, 0.0713], ["C", "4e", 0.2629, 0.2116, 0.6294], ["C", "4e", 0.3272, 0.2309, 0.7521], ["H", "4e", -0.0029, 0.2315, 0.9767], ["H", "4e", 0.0703, 0.5656, 0.1923], ["H", "4e", 0.2235, 0.5872, 0.4105], ["H", "4e", 0.3454, 0.1512, 0.4829], ["H", "4e", 0.5425, 0.1078, 0.6145], ["N", "4e", 0.2135, 0.1925, 0.3124], ["N", "4e", 0.386, 0.1297, 0.5711], ["Cl", "4e", 0.4207, 0.6478, 0.6681]], "relaxed_in": "r²SCAN+rVV10", "starting_structure": "a measured one from the Crystallography Open Database"}, "ground_state": {"method": "r²SCAN+rVV10", "program": "dft", "energy_above_hull_meV_per_atom": 284, "magnetic_order": "none"}, "notes_on_the_results": {"notes": ["The remaining notes are on the crystal's structure and ground state.", "Its volume ends 8% smaller and its cell's b ends 7% shorter than in the measured structure from which it began. The calculation leaves out thermal and zero-point expansion.", "Another structure of this formula, a measured one (COD 2230214) in space group P2_1/c too, made of separate C₅H₅N₂Cl molecules whose atoms are bonded differently, lies 8 meV per atom below the crystal."], "on_the_method": {"known_error": "We have no test on crystals of molecules or on bands as narrow as its electrons' and holes', whose masses depend strongly on the functional, and whose real carriers often hop as small polarons."}}, "run_times": {"this_property": ["r²SCAN+rVV10 single point with band energies, 6 runs (52 atoms, 24 k-points): from 10 s (bands at 1 k-point) to 86 s (bands at 320 k-points) on 16 vCPUs, summing to 4.6 min.", "BoltzTraP2, band interpolation and Boltzmann transport (52 atoms, 8 bands, 509 irreducible k-points): 6 s on 4 vCPUs (AMD EPYC).", "Together these used 74 vCPU-minutes."]}}